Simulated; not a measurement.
{"formula": "Ti4Pt2Zn5", "space_group": "P2/m", "property": "a calculation that gave no result", "of": {"calculation": "magnetocrystalline anisotropy", "settings": {"functional": "r2SCAN", "self-consistent": false}}, "method": {"name": "magnetocrystalline anisotropy, for the crystal as relaxed in r²SCAN", "program": "dft"}, "notes": ["The remaining notes are on the crystal's structure and ground state.", "r²SCAN can give a metal moments that are too large, or that the real one lacks, and can choose the wrong order."], "structure": {"cell": {"a": 6.757, "b": 2.789, "c": 9.071, "beta": 93.5}, "sites": [["Ti", "2m", 0.2243, 0, 0.5465], ["Ti", "2m", 0.3532, 0, 0.1065], ["Pt", "2n", 0.4389, 0.5, 0.3531], ["Zn", "1b", 0, 0.5, 0], ["Zn", "2n", 0.0587, 0.5, 0.2892], ["Zn", "2n", 0.2892, 0.5, 0.8368]], "relaxed_in": "r²SCAN", "starting_structure": "a calculated one from the Alexandria database"}, "ground_state": {"method": "r²SCAN", "program": "dft", "energy_above_hull_meV_per_atom": 107, "magnetic_order": "ferrimagnetic"}, "notes_on_the_results": {"notes": ["The anisotropy is not settled, since the spins' response to spin–orbit coupling could not be solved."]}, "run_times": {"this_calculation": ["r²SCAN single point with force-theorem magnetic anisotropy, stopped by an error (11 atoms, 216 k-points, spin-polarised): 33 s on 16 vCPUs (AMD EPYC)."]}}